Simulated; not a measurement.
{"formula": "RbAgPuCl6", "space_group": "P-31c", "property": "magnetic ground state among collinear orders", "method": {"name": "r²SCAN+rVV10", "program": "dft", "known_error": "On compounds of Ce, Yb and the actinides in our tests, it told rightly whether a magnet has a net moment or is an antiferromagnet in 29 of 41, and gave moments to 30 of 43 that have no magnetic order."}, "notes": ["The moments are spins alone, and a site's is that within a sphere whose radius is about 0.4 of its atom's shortest bond.", "The values with spin–orbit coupling rest on a further run, with no atom moved and the spins started along c. All the others leave it out. A small change in an actinide's spin doesn't show that the coupling matters little.", "A partly filled 5f shell has several states in r²SCAN, and a calculation can end in one that is up to 0.1 eV per atom above the lowest, with another gap and another ranking of the magnetic orders.", "The moments on plutonium are the spins alone, without the orbital moment, which opposes the spin and is usually as large or larger. The real moments on plutonium, and their order, may be quite different, or they may vanish.", "r²SCAN puts the filled 5f levels of plutonium too high and the empty ones too low, so the real gap may be much wider than r²SCAN's, as it was by 1.5 to 2 eV in our tests of three dioxides."], "caution": "Some of these results are doubtful; see the notes after them.", "values": {"magnetic_order": "ferromagnetic", "kind_of_order_is_decided_in_this_method": false, "net_moment_μB_per_formula_unit": 4.0, "magnetisation_T": 0.16, "site_moments_μB": {"Pu": 3.88}, "with_spin_orbit": {"sizes_of_spin_moments_μB": {"Pu": 3.68}, "net_spin_moment_μB_per_formula_unit": 3.84}, "without_it_on_the_same_k_points": {"sizes_of_spin_moments_μB": {"Pu": 3.88}, "net_spin_moment_μB_per_formula_unit": 4.0}, "list_of_orders_from_another_structure_or_filling": [{"order": "spins opposed in 2/3 of the Pu–Pu pairs at 6.82 Å and half at 8.24 Å", "energy_meV_per_magnetic_atom": -208}, {"order": "spins opposed in 2/3 of the Pu–Pu pairs at 6.82 Å and 1/3 at 8.24 Å", "energy_meV_per_magnetic_atom": -201}, {"order": "spins opposed in 2/3 of the Pu–Pu pairs at 6.82 Å and 2/3 at 8.24 Å", "energy_meV_per_magnetic_atom": -201}, {"order": "spins opposed in none of the Pu–Pu pairs at 6.82 Å and all at 8.24 Å", "energy_meV_per_magnetic_atom": 0.0}, {"order": "parallel spins", "energy_meV_per_magnetic_atom": 0}]}, "structure": {"cell": {"a": 6.816, "c": 14.508}, "sites": [["Rb", "2b", 0, 0, 0], ["Ag", "2c", "1/3", "2/3", 0.25], ["Pu", "2d", "2/3", "1/3", 0.25], ["Cl", "12i", 0.0133, 0.3655, 0.6449]], "relaxed_in": "r²SCAN+rVV10", "starting_structure": "a calculated one from the Alexandria database"}, "ground_state": {"method": "r²SCAN+rVV10", "program": "dft", "energy_above_hull_meV_per_atom": 37}, "notes_on_the_results": {"notes": ["By their coarse meshes of k-points, the list's energies can be several meV off.", "The magnetic order is undecided, since the lowest states are too close to rank with confidence. One of them has opposed spins and no net moment, and the values are for another.", "This is the lowest state found from six collinear starts. The list's distances and energies, per Pu, are from rougher runs with fewer k-points, on the structure to which parallel spins first relaxed. With the two compared states relaxed and with the full k-points, the best other state (spins opposed in none of the pairs at 6.82 Å and all at 8.24 Å) lies within 0.1 meV per Pu of it. The list leaves out further states, from 0.0 up.", "Parallel spins gain 223 meV per Pu by a distortion that changes the crystal's symmetry, to which an opposed order led, and the comparison allows for that. Much of that gain may come from another filling of the f orbitals, and not from the atoms' moves.", "A distortion to a lower symmetry strains the crystal by up to 1.6% and shifts atoms by up to 0.05 Å, which is averaged out in the structure that is given.", "The list is from before parallel spins gained 223 meV per Pu, so its differences hold much of that gain, and aren't couplings of the spins."]}}